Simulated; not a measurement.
{"formula": "K2NaGaP2", "space_group": "Ibam", "property": "band gap", "method": {"name": "HSE06, without phonons or spin–orbit coupling, but for the values that name the coupling", "program": "dft", "known_error": "In our tests on 150 semiconductors to which it gave 1 to 4 eV, HSE06 missed the measured gap by 0.3 eV on average, and was up to about 1 eV too narrow in ionic ones."}, "notes": ["Coordinates of k are in the reciprocal axes of the conventional cell."], "structure": {"cell": {"a": 6.54, "b": 14.387, "c": 6.35}, "sites": [["K", "8j", 0.2407, 0.1741, 0], ["Na", "4a", 0, 0, 0.25], ["Ga", "4b", 0.5, 0, 0.25], ["P", "8j", 0.2, 0.4075, 0]], "relaxed_in": "r²SCAN+rVV10", "starting_structure": "a measured one from the Crystallography Open Database"}, "values": {"band_gap_eV": 2.26, "gap_type": "direct", "valence_top_at": "Γ", "conduction_bottom_at": "Γ", "least_direct_gap_eV": 2.26, "band_gap_with_spin_orbit_eV": 2.26}, "ground_state": {"method": "r²SCAN+rVV10", "program": "dft", "energy_above_hull_meV_per_atom": 0, "band_gap_eV": 1.82, "magnetic_order": "none"}, "notes_on_the_results": {"notes": ["The conduction bands are as low at a point near k = (0, 1, 0.32), to within 0.01 eV.", "Spin–orbit coupling doesn't change the gap in r²SCAN on this structure, and so is taken not to change HSE06's."]}, "run_times": {"this_property": ["HSE06 single point with band energies (12 atoms, 32 k-points, bands at 8 k-points): 29 s on 16 vCPUs (AMD EPYC).", "r²SCAN single point, 2 runs (12 atoms): 8 s (32 k-points) and 14 s (128 k-points) on 4 vCPUs (AMD EPYC).", "r²SCAN single point with band energies (12 atoms, 32 k-points, bands at 61 k-points): 8 s on 16 vCPUs (AMD EPYC).", "r²SCAN single point with band energies, 2 runs (12 atoms, 32 k-points): 12 s (bands at 20 k-points) and 17 s (bands at 47 k-points) on 4 vCPUs (AMD EPYC).", "r²SCAN+SOC single point with band energies (12 atoms, 32 k-points, with a search for the band edges over many further k-points): 13 s on 16 vCPUs (AMD EPYC).", "Together these used 17 vCPU-minutes.", "Of these, the runs added for a study of the band edges with spin–orbit coupling (methods run: r²SCAN, r²SCAN+SOC) used 9.0 vCPU-minutes.", "A calculation may also rest on runs that weren't added for it."]}}